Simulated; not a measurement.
{"formula": "CsNaZnS2", "space_group": "C2/c", "property": "relaxed structure and formation energy", "method": {"name": "r²SCAN+rVV10", "program": "dft"}, "notes": ["A learned potential took the relaxation's first steps, and DFT finished it. No distortion of lower symmetry was looked for, except any that an order of spins or orbitals brings, so the crystal may be unstable against one.", "The hull is built from a list of measured and predicted phases of these elements, in the same method. Most of those were relaxed by a learned potential and then loosely by DFT, which in a few left the potential's cell as it was.", "The formation energy is relative to bcc Cs, bcc Na, hcp Zn and orthorhombic S₈.", "Our list of phases has no other structure of this formula, so none was compared.", "The gap in r²SCAN+rVV10 is typically 20 to 30% too narrow, by our tests."], "caution": "Some of these results are doubtful; see the notes after them.", "values": {"formation_energy_eV_per_atom": -1.244, "energy_above_hull_meV_per_atom": 0, "cohesive_energy_eV_per_atom": 3.19, "band_gap_eV": 3.12, "gap_is_direct": true, "least_direct_gap_eV": 3.12, "density_g_per_cm3": 3.68, "volume_Å3_per_atom": 25.76, "magnetic_order": "none", "dimensions_of_bonding": 3, "is_polar": false, "nearest_neighbours_Å": {"Zn–S": 2.35, "Na–S": 2.71, "Cs–Na": 3.5}, "neighbours": {"Cs": "4 Na (2 at 3.50 and 2 at 4.15 Å), 8 S at 3.52 to 4.04 Å, 4 Zn (2 at 3.86 and 2 at 4.09 Å) and 2 Cs at 4.34 Å [2 more S at 4.53 Å]", "Na": "4 S (2 at 2.71 and 2 at 2.72 Å), 1 Zn at 3.18 Å, 4 Cs (2 at 3.50 and 2 at 4.15 Å) and 2 Na at 3.59 Å", "Zn": "4 S (2 at 2.35 and 2 at 2.39 Å), 2 Zn at 3.16 Å, 1 Na at 3.18 Å and 2 Cs at 3.86 Å [ZnS₄ tetrahedron, angles 96 to 120°]", "S": "2 Zn at 2.35 and 2.39 Å (84° apart), 2 Na at 2.71 and 2.72 Å and 4 Cs at 3.52 to 4.04 Å"}, "lowest_mixture_of_other_formulas": [{"formula": "Na6ZnS4", "space_group": "P6_3mc", "share_of_atoms": 0.367, "formation_energy_eV_per_atom": -1.247, "structure_is_from": "the Materials Project"}, {"formula": "Cs2ZnS2", "space_group": "Ibam", "share_of_atoms": 0.333, "formation_energy_eV_per_atom": -1.29, "structure_is_by_analogy": true}, {"formula": "Cs2Zn3S4", "space_group": "Ibam", "share_of_atoms": 0.3, "formation_energy_eV_per_atom": -1.189, "structure_is_from": "the Materials Project"}], "energy_above_that_mixture_meV_per_atom": 0}, "structure": {"cell": {"a": 7.601, "b": 12.242, "c": 6.324, "beta": 118.91}, "sites": [["Cs", "4e", 0, 0.1212, 0.25], ["Na", "4e", 0, 0.7569, 0.25], ["Zn", "4e", 0, 0.4969, 0.25], ["S", "8f", 0.1791, 0.3935, 0.1047]], "relaxed_in": "r²SCAN+rVV10", "before_relaxation": {"source": "a calculated one, made by putting other elements into a structure from the Materials Project or the Crystallography Open Database and relaxing it with the learned potential PET-OMat", "space_group": "C2/c", "cell": {"a": 7.873, "b": 12.322, "c": 6.471, "beta": 119.89}, "sites": [["Cs", "4e", 0, 0.1194, 0.25], ["Na", "4e", 0, 0.7566, 0.25], ["Zn", "4e", 0, 0.4961, 0.25], ["S", "8f", 0.1782, 0.3943, 0.1079]]}}, "notes_on_the_results": {"notes": ["In a separate calculation of its elastic constants at 0 K, a strain lowered the structure's energy, so it came out mechanically unstable. These values are for it undistorted.", "Through its 4 S, Na shares edges with 2 Na and 1 Zn, and corners with 6 Zn. Through its 4 S, Zn shares edges with 1 Na and 2 Zn, and corners with 6 Na. That count leaves out Cs.", "No moments survive from a start with parallel spins.", "The band gap is direct, at Γ."], "on_the_method": {"known_error": "On compounds with a large volume per atom in our tests, it missed measured formation enthalpies by 0.06 eV per atom and volumes by 1.7% on average. Its competing phases and elements may have used any of our builds. Put on one zero, their energies agreed within 0.13 meV per atom in nine of ten, but about one magnetic run in fifty ended in another state."}}, "run_times": {"relaxation_and_ground_state": ["The learned potential PET-MAD, first guess at the structure, which DFT may not use (10 atoms): 12 s on 4 vCPUs (Intel Xeon).", "r²SCAN+rVV10 single point (10 atoms, 36 k-points, spin-polarised): 14 s on 4 vCPUs (Intel Xeon).", "r²SCAN+rVV10 single point (10 atoms, 150 k-points): 5 s on 16 vCPUs (Intel Xeon).", "r²SCAN+rVV10 relaxation (10 atoms, 36 k-points, 6 steps): 5 s on 16 vCPUs (Intel Xeon).", "r²SCAN+rVV10 single point with band energies (10 atoms, 36 k-points, bands at 97 k-points): 7 s on 16 vCPUs (Intel Xeon).", "r²SCAN+rVV10 single point with band energies (10 atoms, 36 k-points, bands at 5 k-points): 12 s on 4 vCPUs (Intel Xeon).", "Together these used 7.1 vCPU-minutes."]}}